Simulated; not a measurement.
{"formula": "LaPtCrO6", "space_group": "P-31c", "property": "dielectric response", "method": {"name": "r²SCAN finite displacements for the vibrations and the Born charges, by forces and Berry phases, and HSE06 perturbation theory for the electronic permittivity, at 0 K, in its magnetic order", "program": "dft", "known_error": "In our tests of this method on magnetic insulators in which HSE06 gave a value, most of them with a U, the electronic permittivity was typically 5% from the measured one (12 crystals, whose mean errors reached 10%), and the static one typically 7% (15, many measured at room temperature, whose mean errors reached 21%), but no tested crystal had a moment on a 4d or 5d metal."}, "notes": ["Perturbation theory here doesn't take r²SCAN with spin, so the electronic permittivity is HSE06's, on the same structure.", "The indices and the reflectance, at normal incidence, hold well below the gap and above the vibrations, and the polarisability is by Clausius and Mossotti's relation. A single permittivity is a mean over directions, and the single index and the reflectance follow from the mean electronic permittivity. The principal indices are listed lowest first, and the birefringence is their spread.", "Tensors have x along a and y in the plane of a and b, and a Born tensor is that of the atom at its site's listed position, with a row for each direction of the field.", "The listed frequencies are harmonic, at Γ and transverse, with each degenerate set given once. Stability away from Γ wasn't calculated.", "The remaining notes are on the crystal's structure and ground state.", "The ground state's two gaps alone don't show whether spin–orbit coupling has inverted the bands.", "With spin–orbit coupling a gap in r²SCAN is usually too narrow, unless the bands are inverted, so it needn't be nearer the real one than the gap without.", "r²SCAN can choose the wrong magnetic order, or give one to a crystal that really has none."], "caution": "Some of these results are doubtful; see the notes after them.", "structure": {"cell": {"a": 5.136, "c": 10.213}, "sites": [["La", "2b", 0, 0, 0], ["Pt", "2c", "1/3", "2/3", 0.25], ["Cr", "2d", "2/3", "1/3", 0.25], ["O", "12i", 0.0152, 0.3847, 0.6461]], "relaxed_in": "r²SCAN", "starting_structure": "a calculated one from the Open Quantum Materials Database"}, "values": {"static_permittivity": 28.2, "electronic_permittivity": 8.87, "ionic_permittivity": 19.3, "refractive_index": 2.98, "principal_refractive_indices": [2.2, 3.299, 3.299], "birefringence": 1.099, "reflectance_below_the_gap": 0.247, "electronic_polarisability_Å3_per_formula_unit": 20.2, "static_permittivity_tensor": [[29.6, 0, 0], [0, 29.6, 0], [0, 0, 25.3]], "electronic_permittivity_tensor": [[10.9, 0, 0], [0, 10.9, 0], [0, 0, 4.84]], "born_charges_e": [{"site": "La", "mean": 4.94, "tensor": [[4.3, -0.81, 0], [0.81, 4.3, 0], [0, 0, 6.23]]}, {"site": "Pt", "mean": 2.19, "tensor": [[2.44, 0, 0], [0, 2.44, 0], [0, 0, 1.69]]}, {"site": "Cr", "mean": 5.59, "tensor": [[6.43, 0, 0], [0, 6.43, 0], [0, 0, 3.91]]}, {"site": "O", "mean": -2.12, "tensor": [[-2.14, -1.32, -0.93], [0.1, -2.25, -1.59], [0.3, -1.13, -1.97]]}], "infrared_active_frequencies_cm-1": [81, 100, 104, 194, 202, 264, 292, 334, 400, 461, 488, 554, 578, 593], "permittivity_that_each_adds": [2.79, 5.05, 4.82, 0.0, 0.23, 0.42, 0.01, 0.81, 0.92, 0.86, 3.08, 0.02, 0.26, 0.01], "other_optical_frequencies_cm-1": [69, 107, 171, 216, 222, 293, 312, 317, 340, 342, 432, 510, 521, 564, 575, 576, 598, 648, 675, 676], "highest_polar_longitudinal_frequency_cm-1": 681}, "ground_state": {"method": "r²SCAN", "program": "dft", "energy_above_hull_meV_per_atom": 104, "magnetic_order": "antiferromagnetic", "kind_of_order_is_decided_in_this_method": false}, "notes_on_the_results": {"notes": ["Of the 19.3 that the ions add to the mean permittivity, 5.05 comes from the vibration at 100 cm⁻¹ (kinetic energy 60% La, 22% O and 18% Pt), 4.82 from that at 103 cm⁻¹ (73% La and 17% Pt) and 3.08 from that at 488 cm⁻¹ (83% O and 16% Cr). The lowest vibration that adds 0.1 or more is at 81 cm⁻¹ (94% La), and adds 2.79. The polar vibrations' mean frequency, weighted by what each adds and taken over inverse squares, is 117 cm⁻¹.", "The lowest optical vibration's kinetic energy is 62% Pt, 26% O and 12% Cr, and the highest one's 81% O and 12% Cr.", "Spin–orbit coupling more than halves the gap in r²SCAN, so these values, which leave it out, may be far off.", "Where the gap without exact exchange is narrow or closed, as it is here, HSE06's electronic permittivity can be far off.", "The structure's symmetry forbids piezoelectricity.", "A comparison in PBEsol, with a U of 2.8 eV on Cr, on the crystal relaxed again, gave no result. In PBEsol+U the crystal has no gap, so it screens a steady field completely. That relaxation, and any run in PBEsol with phonons or Berry phases, count in this record's times, but not in its values.", "The remaining notes are on the crystal's structure and ground state.", "The magnetic order is undecided, since the lowest states are too close to rank with confidence.", "The gap depends on the order: in r²SCAN and on the same k-points, another state, with a net moment of 1.0 μB per formula unit, has a gap that is 0.22 eV narrower.", "Without a U, the gap in r²SCAN of a compound with moments on an open d shell can be several times too narrow."]}, "run_times": {"this_property": ["r²SCAN finite-difference Γ-point phonons with their ground state (18 atoms, 256 k-points, spin-polarised): 22 min on 16 vCPUs (Intel Xeon).", "r²SCAN single point with Berry-phase polarisation, 10 runs (18 atoms, 256 k-points, spin-polarised): 21 s to 2.7 min each on 16 vCPUs, summing to 15 min.", "HSE06 single point (18 atoms, 48 k-points, spin-polarised): 52 s on 16 vCPUs (AMD EPYC).", "HSE06 DFPT permittivity and Born charges with their ground state (18 atoms, 48 k-points, further k-points of its own for the field's response, spin-polarised): 11 min on 32 vCPUs (Intel Xeon).", "PBEsol+U single point, 13 runs (18 atoms, spin-polarised): from 9 s (32 k-points, light settings) to 43 s (256 k-points) on 4 vCPUs (AMD EPYC), summing to 5.0 min.", "PBEsol+U search for the lowest filling of the orbitals, 2 runs (18 atoms, 12 k-points, spin-polarised, light settings): 10 s to 1.9 min each on 4 vCPUs (AMD EPYC).", "PBEsol+U relaxation, 2 runs (18 atoms, spin-polarised): 14 s (108 k-points, 5 steps) and 17 s (256 k-points, 2 steps) on 16 vCPUs (AMD EPYC).", "PBEsol+U single point with band energies, 4 runs (18 atoms, 256 k-points, spin-polarised): from 20 s (bands at 21 k-points) to 58 s (bands at 397 k-points) on 16 vCPUs (AMD EPYC), summing to 2.1 min.", "Together these used 17 vCPU-hours."]}}